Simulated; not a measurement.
{"material": "amorphous SiO₂/largely crystalline HfO₂ with an oxide layer of 50% Tm and 50% Zr", "family": "dipole layers between amorphous silica and largely crystalline hafnia", "design": {"dopant": "Tm", "codopant": "Zr", "share": 50}, "added_cations_1e14_per_cm2": {"Tm": 3.63, "Zr": 3.63}, "method": "Learned potentials made this structure. NEP89 quenched the two films, and PET-MAD relaxed them, and then, with every mass set to 25 u, melted the middle of the stack at 5000 K, held it at 3200 K for 4.5 ps, cooled it to 1400 K in 9 ps and then to 100 K, and relaxed it. r²SCAN in our DFT code at 500 eV (PAW, Γ point, dipole correction) then relaxed it for up to 12 steps, towards 0.12 eV/Å. Atoms tagged 0 stayed where the potentials put them, and those tagged 2 moved as one body. The undoped stacks' and crystalline oxides' values were calculated beforehand in our DFT code, with the same PAW files. A threshold shift is the vacuum step of a blank, which is the same stack with a layer of HfO₂, less this stack's. The learned potential is poor for open 4f shells, so it melted Lu in place of Tm, and only the DFT relaxation tells the two apart. There Tm is trivalent, with its 4f electrons held in the core, so their levels are left out of the gap.", "check_against_measurements": "This method missed its check: for six elements, differences between mean shifts were 0.32 V off, where 0.25 was allowed and predicting no change gives 0.44. That supports a large change's direction, and not its size. The other quantities are unchecked. No measured shift was compared for Tm. No measured shift was compared for Zr.", "limits": "There is no silicon channel, gate metal or fixed charge, and the layer was put at the interface by hand. The potentials have no explicit long-range electrostatics. PET-MAD's energies favour large dipoles more than r²SCAN's do, so it probably exaggerates differences between layers. The slab's free faces can set its gap. The melt's height is fixed by an assumed volume for each oxide, which the added thickness mostly repeats.", "note": "This is one small glass. Its step scatters from glass to glass by 0.6 to 1.2 V, depending on the layer, so only the mean of many is a prediction. A state's shares are as our DFT code divides it among the atoms, and another division would give other shares.", "caution": "Some of these results are doubtful; see the notes after them.", "zero_of_the_shifts": "The blank only adds HfO₂ to HfO₂, which should shift nothing, yet its vacuum step lies 0.26 ± 0.05 V from that of the stack with no layer, for an unknown cause. So the zero of these shifts is unsure by about that much, and those from the blank were mostly more negative than the measured ones. This layer's mean shift is negative from the blank and positive from the stack with no layer, so the calculation doesn't show which way it moves a threshold.", "threshold_shift_of_all_cells_V": {"mean": -0.135, "standard_error": 0.071, "cells": 128, "mean_from_the_stack_with_no_layer": 0.13}, "r2SCAN": {"vacuum_step_hafnia_less_silica_eV": -1.193, "slab_gap_eV": 4.133, "highest_filled_state_shares": {"O": 0.93, "Si": 0.0, "Hf": 0.04, "Tm": 0.0, "Zr": 0.02}, "lowest_empty_state_shares": {"O": 0.4, "Si": 0.0, "Hf": 0.6, "Tm": 0.0, "Zr": 0.0}, "threshold_shift_V": -0.351, "largest_force_left_eV_per_angstrom": 0.112, "dopants": {"Tm": {"effective_coordination_number": 5.61, "oxygen_bond_angstrom": 2.221, "share_of_its_oxygens_on_Si": 0.35, "share_of_its_oxygens_on_Hf": 0.7}, "Zr": {"effective_coordination_number": 5.06, "oxygen_bond_angstrom": 2.064, "share_of_its_oxygens_on_Si": 0.63, "share_of_its_oxygens_on_Hf": 0.42}}, "Si_O_Si_bridges": 39, "oxygens_on_one_Si": 18, "O_O_bonds": 0}, "structure_from_the_learned_potentials": {"cell_angstrom": [10.5, 10.5, 29.0], "elements": "O Si Si Si O O O Si O O O O O O O Si O O Si Si O O Si O O Si O O Si O Si O Si O Si O O O Si O O O O O Si Si O O O Si O O O O Si O O Si O O O O O Si O Si O Si Si Si O O O O O Hf O Hf O O Hf Hf Hf Hf Hf O O O Hf O O O O Hf O Hf O O O O O O O O O O O O O Hf O Hf Hf O Hf Hf O O O O Hf Hf O O O Hf O O Hf O Hf Hf Hf O O O Hf O O O O Hf O O O Tm Tm Zr Zr O O O Tm Tm O Zr O O O O Zr O O O O O", "tags": "1110101001101010110001001000111010000111111011110110101010000101001110101111211111112121212222212212122212221221222111112111222111222211221221211111111111111111111111", "positions_angstrom": [[0.286, 6.333, 10.6], [6.048, 8.51, 10.212], [1.322, 1.842, 13.889], [6.634, 8.382, 7.398], [5.73, 2.275, 14.46], [3.826, 2.789, 8.713], [7.013, 9.178, 11.36], [9.465, 2.589, 8.166], [0.504, 2.255, 7.702], [6.154, 6.896, 10.222], [1.68, 8.444, 9.898], [0.215, 10.23, 7.659], [2.802, 7.746, 12.206], [9.564, 5.928, 5.978], [4.444, 8.807, 10.314], [0.152, 10.073, 6.024], [1.084, 1.749, 12.212], [7.945, 2.398, 13.01], [8.408, 1.641, 5.729], [4.251, 2.934, 7.173], [5.741, 6.997, 7.4], [7.225, 0.157, 14.916], [5.97, 5.375, 7.321], [7.142, 5.053, 6.257], [5.966, 4.758, 11.668], [5.689, 0.572, 5.991], [8.088, 7.968, 6.855], [10.138, 7.206, 8.289], [2.247, 1.222, 11.161], [10.426, 2.667, 14.221], [5.721, 5.347, 10.167], [8.391, 1.663, 7.364], [3.255, 3.634, 9.983], [6.766, 9.087, 8.84], [2.854, 0.858, 6.037], [1.548, 0.157, 5.364], [4.211, 0.313, 5.321], [1.302, 1.013, 9.865], [0.188, 7.7, 9.777], [6.64, 4.654, 14.089], [4.126, 5.001, 10.033], [8.519, 8.043, 13.05], [1.723, 4.16, 10.125], [4.683, 4.481, 6.874], [8.605, 9.135, 11.785], [2.93, 8.758, 10.971], [4.014, 5.142, 13.802], [9.175, 2.189, 9.717], [3.076, 2.492, 6.112], [7.125, 3.138, 14.234], [10.0, 4.047, 11.552], [6.43, 4.784, 8.756], [9.572, 8.63, 10.571], [9.149, 4.119, 7.769], [5.53, 5.404, 13.146], [2.651, 0.53, 7.647], [2.761, 2.418, 14.185], [9.586, 7.378, 6.755], [9.504, 0.503, 5.33], [8.792, 3.213, 5.33], [6.974, 1.133, 5.14], [3.343, 2.407, 11.086], [6.045, 9.573, 6.485], [5.724, 0.758, 15.049], [5.433, 1.809, 7.028], [8.686, 4.574, 6.275], [2.793, 10.285, 11.567], [9.29, 7.818, 14.497], [0.798, 4.959, 11.243], [1.196, 0.878, 8.281], [8.171, 2.948, 15.456], [10.424, 8.464, 5.858], [8.501, 2.556, 20.19], [9.637, 1.153, 16.529], [2.09, 5.615, 15.738], [8.746, 6.647, 17.922], [10.327, 1.15, 22.045], [3.365, 3.61, 19.703], [10.034, 5.374, 16.76], [8.595, 8.093, 19.908], [3.402, 8.9, 19.746], [10.136, 3.439, 16.216], [9.114, 0.841, 14.626], [4.935, 6.465, 17.801], [6.827, 4.929, 23.433], [10.36, 6.278, 19.13], [5.078, 8.881, 23.798], [10.076, 2.899, 18.159], [5.078, 7.513, 22.327], [1.848, 10.114, 19.489], [3.323, 3.679, 21.847], [6.827, 6.397, 22.039], [10.33, 3.679, 21.85], [10.326, 4.928, 23.436], [3.325, 1.15, 22.042], [6.602, 8.83, 19.671], [5.074, 3.632, 23.798], [1.58, 8.878, 23.799], [6.801, 7.309, 18.181], [10.326, 6.398, 22.043], [1.575, 3.05, 16.446], [1.579, 3.631, 23.81], [1.576, 0.821, 23.86], [8.577, 0.824, 23.859], [1.696, 7.716, 20.255], [8.573, 6.076, 23.857], [6.834, 3.677, 21.85], [5.078, 0.822, 23.852], [8.235, 7.166, 15.546], [5.077, 2.263, 22.326], [6.834, 8.926, 21.844], [1.365, 6.305, 17.654], [1.576, 7.513, 22.324], [1.576, 6.074, 23.857], [8.578, 7.515, 22.325], [0.096, 8.838, 19.638], [4.69, 9.405, 18.153], [2.01, 4.85, 18.829], [5.04, 10.275, 20.27], [1.56, 2.636, 20.183], [10.327, 10.175, 23.43], [8.594, 1.404, 18.422], [7.163, 10.449, 18.607], [5.131, 2.487, 20.249], [3.329, 6.399, 22.043], [6.829, 10.178, 23.429], [10.329, 8.927, 21.843], [2.281, 10.399, 16.832], [6.741, 3.807, 19.711], [6.74, 2.457, 18.222], [1.576, 2.266, 22.334], [8.579, 2.267, 22.331], [3.326, 10.174, 23.429], [8.582, 3.633, 23.808], [3.111, 7.397, 17.973], [8.132, 5.031, 18.936], [3.326, 4.927, 23.434], [6.83, 1.149, 22.039], [5.074, 0.8, 16.525], [5.079, 6.075, 23.86], [8.58, 8.881, 23.8], [5.245, 1.005, 18.641], [3.326, 8.926, 21.842], [3.487, 2.107, 18.377], [2.613, 8.286, 15.118], [1.43, 1.351, 18.252], [0.884, 9.269, 15.782], [3.934, 9.356, 16.256], [2.301, 6.669, 13.815], [4.572, 4.811, 16.737], [5.716, 6.98, 13.143], [9.955, 0.172, 19.104], [10.343, 4.212, 19.775], [6.452, 8.243, 14.535], [0.306, 7.333, 14.383], [9.448, 2.21, 11.637], [5.048, 4.928, 19.319], [9.102, 0.094, 12.358], [0.128, 8.12, 17.578], [5.181, 7.644, 16.088], [3.242, 3.982, 15.536], [4.908, 9.96, 14.46], [0.802, 0.395, 14.372], [1.52, 5.241, 12.643], [5.03, 7.576, 20.164], [9.376, 9.364, 15.034]]}, "structure_after_r2SCAN": {"cell_angstrom": [10.5, 10.5, 29.0], "elements": "O Si Si Si O O O Si O O O O O O O Si O O Si Si O O Si O O Si O O Si O Si O Si O Si O O O Si O O O O O Si Si O O O Si O O O O Si O O Si O O O O O Si O Si O Si Si Si O O O O O Hf O Hf O O Hf Hf Hf Hf Hf O O O Hf O O O O Hf O Hf O O O O O O O O O O O O O Hf O Hf Hf O Hf Hf O O O O Hf Hf O O O Hf O O Hf O Hf Hf Hf O O O Hf O O O O Hf O O O Tm Tm Zr Zr O O O Tm Tm O Zr O O O O Zr O O O O O", "tags": "1110101001101010110001001000111010000111111011110110101010000101001110101111211111112121212222212212122212221221222111112111222111222211221221211111111111111111111111", "positions_angstrom": [[0.404, 6.237, 10.561], [6.162, 8.45, 10.234], [1.612, 1.664, 13.83], [6.634, 8.382, 7.398], [6.028, 2.076, 14.447], [3.826, 2.789, 8.713], [7.183, 9.062, 11.375], [9.465, 2.589, 8.166], [0.504, 2.255, 7.702], [6.261, 6.839, 10.246], [1.809, 8.324, 9.838], [0.215, 10.23, 7.659], [2.981, 7.604, 12.137], [9.564, 5.928, 5.978], [4.563, 8.743, 10.302], [0.152, 10.073, 6.024], [1.26, 1.65, 12.179], [8.221, 2.226, 13.005], [8.408, 1.641, 5.729], [4.251, 2.934, 7.173], [5.741, 6.997, 7.4], [7.548, -0.058, 14.762], [5.97, 5.375, 7.321], [7.142, 5.053, 6.257], [6.22, 4.608, 11.609], [5.689, 0.572, 5.991], [8.088, 7.968, 6.855], [10.138, 7.206, 8.289], [2.376, 1.118, 11.101], [10.725, 2.476, 14.206], [5.816, 5.294, 10.197], [8.391, 1.663, 7.364], [3.342, 3.579, 10.032], [6.766, 9.087, 8.84], [2.854, 0.858, 6.037], [1.548, 0.157, 5.364], [4.211, 0.313, 5.321], [1.332, 0.974, 9.864], [0.304, 7.61, 9.744], [6.927, 4.461, 14.043], [4.215, 4.939, 10.166], [8.796, 7.883, 12.98], [1.798, 4.052, 10.117], [4.683, 4.481, 6.874], [8.791, 9.021, 11.758], [3.046, 8.637, 10.924], [4.295, 4.898, 13.707], [9.213, 2.172, 9.707], [3.076, 2.492, 6.112], [7.425, 2.954, 14.245], [10.114, 3.967, 11.588], [6.43, 4.784, 8.756], [9.716, 8.556, 10.52], [9.149, 4.119, 7.769], [5.809, 5.2, 13.106], [2.651, 0.53, 7.647], [3.071, 2.222, 14.038], [9.586, 7.378, 6.755], [9.504, 0.503, 5.33], [8.792, 3.213, 5.33], [6.974, 1.133, 5.14], [3.481, 2.291, 11.052], [6.045, 9.573, 6.485], [6.051, 0.527, 14.961], [5.433, 1.809, 7.028], [8.686, 4.574, 6.275], [2.87, 10.166, 11.496], [9.63, 7.618, 14.404], [0.905, 4.871, 11.239], [1.196, 0.878, 8.281], [8.49, 2.761, 15.442], [10.424, 8.464, 5.858], [9.004, 2.24, 20.104], [9.973, 0.914, 16.444], [2.45, 5.347, 15.638], [9.226, 6.376, 17.871], [10.854, 0.819, 21.941], [3.882, 3.326, 19.594], [10.461, 5.111, 16.705], [9.096, 7.795, 19.788], [3.899, 8.595, 19.66], [10.507, 3.183, 16.184], [9.426, 0.639, 14.546], [5.409, 6.182, 17.693], [7.354, 4.598, 23.329], [10.866, 6.013, 19.053], [5.606, 8.55, 23.694], [10.562, 2.591, 18.1], [5.606, 7.182, 22.223], [2.353, 9.816, 19.416], [3.85, 3.348, 21.744], [7.354, 6.066, 21.935], [10.858, 3.347, 21.746], [10.854, 4.597, 23.332], [3.852, 0.818, 21.938], [7.099, 8.522, 19.571], [5.602, 3.301, 23.694], [2.107, 8.547, 23.695], [7.276, 7.015, 18.079], [10.853, 6.066, 21.939], [1.965, 2.779, 16.35], [2.106, 3.3, 23.706], [2.104, 0.49, 23.756], [9.104, 0.493, 23.755], [2.218, 7.396, 20.15], [9.101, 5.745, 23.753], [7.361, 3.346, 21.746], [5.605, 0.491, 23.748], [8.607, 6.919, 15.436], [5.605, 1.932, 22.222], [7.362, 8.595, 21.74], [1.847, 6.036, 17.568], [2.104, 7.182, 22.221], [2.103, 5.743, 23.753], [9.105, 7.184, 22.221], [0.616, 8.535, 19.543], [5.146, 9.134, 18.072], [2.504, 4.562, 18.724], [5.567, 9.966, 20.188], [2.083, 2.346, 20.088], [10.854, 9.844, 23.326], [9.076, 1.083, 18.353], [7.645, 10.137, 18.503], [5.638, 2.182, 20.151], [3.856, 6.067, 21.939], [7.357, 9.847, 23.325], [10.856, 8.596, 21.739], [2.684, 10.135, 16.741], [7.257, 3.499, 19.616], [7.242, 2.156, 18.134], [2.104, 1.934, 22.23], [9.106, 1.936, 22.228], [3.854, 9.843, 23.325], [9.11, 3.301, 23.705], [3.597, 7.121, 17.876], [8.646, 4.742, 18.882], [3.853, 4.596, 23.33], [7.358, 0.818, 21.936], [5.5, 0.506, 16.468], [5.606, 5.744, 23.756], [9.108, 8.55, 23.696], [5.746, 0.71, 18.559], [3.854, 8.595, 21.738], [3.985, 1.841, 18.272], [2.989, 8.01, 15.08], [1.911, 1.082, 18.192], [1.248, 9.052, 15.676], [4.329, 9.077, 16.203], [2.637, 6.456, 13.751], [4.966, 4.57, 16.608], [5.96, 6.779, 13.112], [10.465, -0.144, 18.983], [10.865, 3.934, 19.689], [6.824, 8.065, 14.426], [0.656, 7.175, 14.272], [9.658, 2.101, 11.597], [5.565, 4.616, 19.186], [9.334, -0.05, 12.332], [0.609, 7.844, 17.487], [5.619, 7.412, 16.013], [3.604, 3.712, 15.447], [5.217, 9.743, 14.373], [1.124, 0.2, 14.28], [1.719, 5.103, 12.589], [5.528, 7.264, 20.059], [9.701, 9.153, 14.97]]}, "notes_on_the_results": {"known_limit": "Where our DFT code holds a lanthanide's 4f shell in the core, it uses pslibrary's PAW files with an added f projector. That projector was set by agreement with VASP, so a repeat in VASP isn't wholly independent. "}, "run_times": ["melt and quench of 2 cells with the learned potential PET-MAD, 64 runs (166 atoms): 2,627 to 6,850 s each on 4 vCPUs (AMD EPYC, Intel Xeon).", "r²SCAN relaxation in our DFT code, 128 runs (166 atoms): 137 to 1,995 s each on 16 vCPUs (AMD EPYC, Intel Xeon).", "HSE06 single point in our DFT code, 4 runs (166 atoms): 693 to 1,357 s each on 16 vCPUs (AMD EPYC, Intel Xeon)."]}